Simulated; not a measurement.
{"formula": "La4N", "space_group": "Pm-3m", "property": "orbital make-up of the electronic states", "method": {"name": "r²SCAN+rVV10, with Löwdin's projections of the states", "program": "our DFT code", "known_error": "In our tests on 61 crystals, our DFT code and VASP agreed within 0.05 eV on a centre and 1 point on a share nine times in ten, but another choice of orbitals often changes a share by 10 to 60% of itself, and typically moves a centre by 0.1 eV, or by 0.3 for an early metal's d and 0.7 for a metal's p."}, "notes": ["Our DFT code projects the states on free atoms' orbitals, made orthogonal by Löwdin's method, and our own script averages over energy, so counts and shares are approximate."], "caution": "The crystal's structure or ground state is in some doubt; see the notes after the results.", "values": {"filled_shells": null, "shares_at_the_fermi_level_percent": null}, "structure": {"cell": {"a": 5.221}, "sites": [["La", "1a", 0, 0, 0], ["La", "3c", 0, 0.5, 0.5], ["N", "1b", 0.5, 0.5, 0.5]], "relaxed_in": "r²SCAN+rVV10", "starting_structure": "a calculated one from the Alexandria database"}, "ground_state": {"method": "r²SCAN+rVV10", "program": "our DFT code", "energy_above_hull_meV_per_atom": 79, "magnetic_order": "antiferromagnetic", "kind_of_order_is_decided_in_this_method": false}, "notes_on_the_results": {"notes": ["A run for this analysis departs from the ground state's: a moment differs by 0.24 μB. So one of the two isn't converged, or they are in different states. For that reason its figures, which follow, don't count as the crystal's values. Filled states per atom, of the shells that this analysis covers, with their centre, and in brackets their mean energies around the 10% and the 90% mark: La 5d, 2.1 electrons at −1.04 eV (−2.70 to −0.20); La 4f, 0.1 electrons at −1.16 eV (−2.79 to −0.16); N 2p, 3.9 electrons at −2.48 eV (−3.43 to −1.40). Energies are from the Fermi level, and states are counted down to −12 eV. A shell may have gaps between its marks, and a little weight in a distant band can pull either one far out. The d shell of La is wide enough to take in part of its neighbours' states, so its count can be too high. The f shell of La is empty in the free atom, so what is counted in it is mixed in from other states, and depends much on the projection.", "A run for this analysis departs from the ground state's: a moment differs by 0.24 μB. So one of the two isn't converged, or they are in different states. For that reason its figures, which follow, don't count as the crystal's values. States at the Fermi level, per eV and per atom of each element: La 5d 0.851, La 4f 0.078 and N 2p 0.096. So the states there are 82% La 5d, 7% La 4f, 2% N 2p and 9% in other orbitals. The d shell of La is wide enough to take in part of its neighbours' states, so its share can be too high. The f shell of La is empty in the free atom, so its share depends much on the projection. All the states, of both spins, per eV and atom: 0.834 at the Fermi level. Below it they average 1.017 over 0.3 eV and 1.044 over 1.5 eV, and above it 1.115 and 1.084. Within 1.5 eV of the Fermi level, and averaged over about 0.1 eV, that density is highest (1.67) at the upper end of that range. It is lowest (0.83) at the Fermi level.", "The remaining notes are on the crystal's structure and ground state.", "The magnetic order is undecided, since the lowest states are too close to rank with confidence. DFT often gives a metal weak moments that the real one lacks, so this one's may not be real.", "In its magnetic order, a distortion shifts atoms by up to 0.02 Å, which is averaged out in the structure that is given."]}, "run_times": {"this_property": ["Our DFT code, r²SCAN+rVV10 single point with density of states, 4 runs (20 atoms, 676-point k-mesh for the density of states, spin-polarised): from 2.0 min (147 k-points) to 3.4 min (300 k-points) on 16 vCPUs (AMD EPYC), summing to 10 min."]}}